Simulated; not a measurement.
{"material": "HfO2 with La on 6.25% of the cation sites and Ta on 6.25% of the cation sites, as a (001) film at +2% biaxial strain", "series": ["Fluorite oxides with 2 La on cation sites and 2 Ta on cation sites, in a cell of 32 formula units, as a (001) film at +2% strain: the host changes", "HfO2 with 2 X on cation sites and 2 Ta on cation sites, in a cell of 32 formula units, as a (001) film at +2% strain: the element X changes", "HfO2 with 2 La on cation sites and 2 Ta on cation sites, in a cell of 32 formula units, as a (001) film: the strain changes"], "method": "Plane-wave PAW DFT in our DFT code, with static nuclei, in a neutral periodic cell of 32 formula units, Hf28La2Ta2O64. Structures were searched with the learned potential PET-MAD, which also proposed the steps, and relaxed on r²SCAN+rVV10's forces at the k-point (¼, ¼, ¼). Values in r²SCAN, PBEsol and LDA are each relaxed again in that functional, on its own lattice, and HSE06's are single points on the r²SCAN+rVV10 structures. Energies, gaps and charges are taken on four k-points that include Γ, after a search for lower electronic states, which also tries spin in the main method, and in the others if the gap is narrow. A gap is between the last filled and the first empty level there, a defect's included. The smooth cutoff is centred at 570 eV, or 510 eV in HSE06. The film is a bulk cell with no surfaces, whose plane is held at this strain from the same composition's stress-free polar phase (positive is tensile). It can stretch and shear out of that plane. The polar phase's long axis is a, its polar and spacer layers alternate along b, and its polar axis is c. Space groups are those of the pure oxides. The starting state was tested for a plateau by relaxing its atoms further, towards 0.001 eV/Å, and then its cell if they moved, and any fall of over 0.5 meV per formula unit was kept. The reversed states and any minimum on a route weren't tested so. The cations are in one fixed quasi-random arrangement. Coordinations are Hoppe's effective ones, with their weighted bond lengths. The dopants' and vacancies' sites aren't searched again in the reversed state, so it can differ in energy. Uniform reversal is a climbing elastic band on which the rows of anions along c are held in step, as is the ions' net shift along a and b. The atoms are otherwise free. A barrier is its top over the starting state. That top wasn't tested for a second unstable direction, so a lower way may lie beside it. The polarisation is half the charge that a reversal moves along c, by Berry phases. Those phases, and the images' and the reversed state's energies, are at (¼, ¼, ¼). The steepest slope is the field along c at which the band's own path would run downhill throughout. Nothing is relaxed in a field, so it only estimates the intrinsic coercive field. Real films switch by nuclei and moving walls, at lower fields. The free path holds no atoms, and its barrier depends on the cell's size. It was searched with PET-MAD, on which its way between the saddles rests. The other methods have only the saddle that is highest in the main one.", "known_errors": ["The checks against measurements give mean differences, for r²SCAN+rVV10 unless another method is named. Our marks were set beforehand. A value's is in brackets, and changes between compositions or stresses have to be within 50% of their size, with 80% going the right way.", "The polarisation by the tetragonal route, against spontaneous ones inferred from Y-doped HfO2 films: 12% off on 3 values (mark 20%). This met our marks.", "That polarisation, against √3 times the remanent one of (111) HfO2 films with Ce, Y or Zr: 2.1 times as large on 5 values (mark 20%); the changes are 46% off; 2 of 2 go the right way. This missed our marks. A remanent value counts only the part of a film that is polar and switches.", "The steepest slope of a uniform reversal's energy against its polarisation, on the route where it's least, against the coercive fields along c of (111) HfO2 films with Ce, Y or Zr: 7.7 times as large on 5 values (mark 50%). This missed our marks. Films switch by nuclei and moving walls.", "Barriers have no measured values. Other dopants weren't checked, nor the effects of vacancies or strain.", "VASP's r²SCAN+rVV10 differs by 4% on 22 barriers (of 74 meV per formula unit on average).", "In undoped crystals, on 24 barriers (of 106 meV per formula unit on average), the differences from the RPA are 5% for r²SCAN+rVV10, 7% for r²SCAN, 5% for PBEsol, 9% for LDA and 12% for HSE06.", "The free path is searched twice, the second time harder, and the lower sound one is kept. ", "Our DFT code warns that the Berry phases' mesh is coarse, but 2×2×4 k-points changed 15 polarisations by 0.3% at most.", "Another quasi-random arrangement of the dopants changed 48 uniform barriers by 11% on average, and 37 meV per formula unit at most."], "doubts": ["Some of these results are doubtful; see the notes after them."], "starting_state": {"r²SCAN+rVV10": {"a_b_c_A": [5.36, 5.159, 5.022], "angles_deg": [89.5, 89.8, 90.0], "volume_per_cation_site_A3": 34.72, "by_element": {"La": {"coordination": 6.8, "bond_A": 2.39, "bader_charge_e": 2.16}, "Hf": {"coordination": 6.5, "bond_A": 2.142, "bader_charge_e": 2.73}, "Ta": {"coordination": 6.2, "bond_A": 2.042, "bader_charge_e": 3.03}, "O": {"coordination": 3.2, "bond_A": 2.14, "bader_charge_e": -1.36}}, "mean_anion_shifts_from_fluorite_A": {"tetragonal_along_a": 0.376, "polar_along_c": 0.254, "antipolar_along_c": 0.262}, "mean_stress_in_the_plane_GPa": 7.9}, "gap_eV": {"r²SCAN+rVV10": 4.2, "HSE06": 5.34}}, "uniform_reversal": {"by the tetragonal structure": {"motion": "The threefold oxygens go back through their fluorite sites, and the same layers end polar.", "barrier_meV_per_formula_unit": {"r²SCAN+rVV10": 38.6, "HSE06": 30.9}, "polarisation_uC_per_cm2": {"r²SCAN+rVV10": 43.6, "r²SCAN": 39.0, "PBEsol": 44.0, "LDA": 48.1}, "reversed_state's_energy_meV_per_formula_unit": {"r²SCAN+rVV10": -6.2, "r²SCAN": -6.6, "PBEsol": -5.9, "LDA": -5.9}, "no_field": "In r²SCAN+rVV10, r²SCAN, PBEsol and LDA the band takes another way, or is too irregular for one.", "r²SCAN+rVV10": {"tetragonal_minimum": "none, so the band may pass by other structures", "note": "A structure on the way lies below both polar states, so they're only metastable against it.", "anions'_mean_travel_against_the_cations_A": 0.507, "effective_charge_of_an_anion_over_that_travel_e": -1.86, "images": {"charge_switched_uC_per_cm2": [0.0, 9.9, 20.3, 31.3, 38.5, 45.4, 46.2, 46.8, 47.2, 47.7, 47.9, 47.3, 44.5, 44.7, 44.3, 43.7, 43.6, 44.1, 44.2, 43.7, 48.3, 53.5, 59.7, 67.0, 74.5, 80.5, 87.2], "energy_meV_per_formula_unit": [0.0, 14.4, 34.6, 38.4, 30.6, 19.2, 26.4, 30.5, 30.6, 23.5, 1.5, -21.5, -23.8, -6.7, 12.7, 25.1, 20.8, -1.8, -29.2, -46.0, -38.8, -15.6, 3.2, 6.4, 3.7, 2.7, -6.2], "largest_force_left_eV_per_A": 0.08}}, "top": {"r²SCAN+rVV10": {"a_b_c_A": [5.36, 5.159, 5.05], "angles_deg": [90.0, 88.2, 90.0], "volume_per_cation_site_A3": 34.9, "by_element": {"La": {"coordination": 7.4, "bond_A": 2.421, "bader_charge_e": 2.16}, "Hf": {"coordination": 6.0, "bond_A": 2.112, "bader_charge_e": 2.73}, "Ta": {"coordination": 5.2, "bond_A": 1.978, "bader_charge_e": 3.02}, "O": {"coordination": 2.9, "bond_A": 2.111, "bader_charge_e": -1.36}}, "mean_anion_shifts_from_fluorite_A": {"tetragonal_along_a": 0.364, "polar_along_c": 0.072, "antipolar_along_c": 0.11}, "mean_stress_in_the_plane_GPa": 3.3}, "gap_eV": {"r²SCAN+rVV10": 4.42, "HSE06": 5.58}}}, "with the layers changing roles": {"motion": "The spacer layers turn polar as the polar ones turn into spacers. Halfway is the Pbcn structure, or the tetragonal one where the antipolar shift vanishes.", "barrier_meV_per_formula_unit": {"r²SCAN+rVV10": 13.4, "r²SCAN": 3.2, "PBEsol": 10.4, "LDA": 23.4, "HSE06": 2.7}, "HSE06_along_the_band": {"about": "The r²SCAN+rVV10 top is image 4, where the start is 0. HSE06 was run on each inner image whose r²SCAN+rVV10 energy over the start is positive and exceeds 80% of HSE06's at that top, and its highest counts as its top. Its own path wasn't relaxed.", "energy_by_image_meV_per_formula_unit": {"1": 0.5, "2": 2.7, "3": 0.4, "4": 0.5, "5": 0.0, "6": -1.7, "7": -7.8, "18": -5.8, "19": -0.1}}, "polarisation_uC_per_cm2": {"r²SCAN+rVV10": 43.7, "r²SCAN": 39.9, "PBEsol": 44.1, "LDA": 48.3}, "steepest_slope_as_a_field_there_and_back_MV_per_cm": {"r²SCAN+rVV10": [28.2, 21.7], "r²SCAN": [23.5, 22.5], "PBEsol": [28.9, 25.0]}, "reversed_state's_energy_meV_per_formula_unit": {"r²SCAN+rVV10": -4.0, "r²SCAN": -4.1, "PBEsol": -3.9, "LDA": -3.7}, "no_field": "In LDA the band takes another way, or is too irregular for one.", "antipolar_shift_near_halfway_A": {"r²SCAN+rVV10": 0.25, "r²SCAN": 0.26, "PBEsol": 0.25, "LDA": 0.24}, "r²SCAN+rVV10": {"note": "A structure on the way lies below both polar states, so they're only metastable against it.", "anions'_mean_travel_against_the_cations_A": 0.507, "effective_charge_of_an_anion_over_that_travel_e": -1.87, "images": {"charge_switched_uC_per_cm2": [0.0, 4.2, 10.3, 14.5, 16.4, 17.5, 21.3, 26.1, 30.9, 35.4, 40.6, 45.9, 51.0, 57.1, 62.2, 66.8, 67.8, 70.4, 74.2, 78.8, 83.3, 87.3], "energy_meV_per_formula_unit": [0.0, 4.2, 11.9, 11.8, 13.4, 12.6, 13.4, 10.2, -0.2, -17.8, -41.3, -47.6, -35.8, -31.0, -32.8, -34.8, -27.1, -12.0, 1.2, 5.3, 0.3, -4.0], "largest_force_left_eV_per_A": 0.06}}, "top": {"r²SCAN+rVV10": {"a_b_c_A": [5.36, 5.159, 5.089], "angles_deg": [89.5, 93.4, 90.0], "volume_per_cation_site_A3": 35.12, "by_element": {"La": {"coordination": 6.9, "bond_A": 2.38, "bader_charge_e": 2.16}, "Hf": {"coordination": 6.2, "bond_A": 2.117, "bader_charge_e": 2.73}, "Ta": {"coordination": 5.2, "bond_A": 1.978, "bader_charge_e": 3.01}, "O": {"coordination": 3.0, "bond_A": 2.116, "bader_charge_e": -1.36}}, "mean_anion_shifts_from_fluorite_A": {"tetragonal_along_a": 0.408, "polar_along_c": 0.159, "antipolar_along_c": 0.257}, "mean_stress_in_the_plane_GPa": 3.2}, "gap_eV": {"r²SCAN+rVV10": 4.29, "HSE06": 5.45}}}, "across the cation planes": {"motion": "The threefold oxygens go on through a plane of cations, by the Pbcm structure. That moves charge the opposite way to the other two routes.", "barrier_meV_per_formula_unit": {"r²SCAN+rVV10": 164.9, "r²SCAN": 186.0, "PBEsol": 165.3, "LDA": 153.3, "HSE06": 201.2}, "polarisation_uC_per_cm2": {"r²SCAN+rVV10": 72.1, "r²SCAN": 75.7, "PBEsol": 71.9, "LDA": 69.8}, "steepest_slope_as_a_field_there_and_back_MV_per_cm": {"r²SCAN+rVV10": [16.6, 16.5], "r²SCAN": [17.8, 17.6], "PBEsol": [16.8, 17.0], "LDA": [16.6, 16.7]}, "reversed_state's_energy_meV_per_formula_unit": {"r²SCAN+rVV10": 0.1, "r²SCAN": 0.1, "PBEsol": -0.2, "LDA": -0.3}, "r²SCAN+rVV10": {"anions'_mean_travel_against_the_cations_A": 0.747, "effective_charge_of_an_anion_over_that_travel_e": -2.09, "images": {"charge_switched_uC_per_cm2": [0.0, 8.2, 19.0, 33.5, 51.3, 71.6, 91.8, 109.9, 124.8, 135.9, 144.2], "energy_meV_per_formula_unit": [0.0, 9.6, 41.3, 93.2, 143.8, 164.6, 144.6, 95.3, 42.6, 9.7, 0.1], "largest_force_left_eV_per_A": 0.05}}, "top": {"r²SCAN+rVV10": {"a_b_c_A": [5.36, 5.159, 4.864], "angles_deg": [91.0, 89.8, 90.0], "volume_per_cation_site_A3": 33.62, "by_element": {"La": {"coordination": 7.1, "bond_A": 2.414, "bader_charge_e": 2.14}, "Hf": {"coordination": 6.4, "bond_A": 2.15, "bader_charge_e": 2.72}, "Ta": {"coordination": 5.9, "bond_A": 2.021, "bader_charge_e": 3.01}, "O": {"coordination": 3.1, "bond_A": 2.138, "bader_charge_e": -1.35}}, "mean_anion_shifts_from_fluorite_A": {"tetragonal_along_a": 0.366, "polar_along_c": 0.605, "antipolar_along_c": 0.606}, "mean_stress_in_the_plane_GPa": 9.8}, "gap_eV": {"r²SCAN+rVV10": 3.92, "HSE06": 5.04}}}}, "easiest_uniform_route": {"r²SCAN+rVV10": "with the layers changing roles", "HSE06": "with the layers changing roles"}, "lowest_free_path_found": {"search": "PET-MAD relaxed 14 paths, towards 3 reversed states. The one that was kept, by its r²SCAN+rVV10 top, began as the route with the layers changing roles, taken as a moving front. It has 2 high summits in PET-MAD, of which r²SCAN+rVV10 refined 1.", "barrier_meV_per_formula_unit": {"r²SCAN+rVV10": 9.5, "r²SCAN": 1.5, "PBEsol": 8.3, "LDA": 19.9, "HSE06": 0.4}, "PET-MAD": {"deepest_well_on_the_way_under_both_polar_states_meV_per_formula_unit": 65}, "r²SCAN+rVV10": {"barrier_eV_per_cell": 0.3, "barrier_over_the_lowest_uniform_one": 0.71, "rows_of_oxygen_at_the_top": {"under a fifth of the way": 14, "on their way": 2, "over four fifths of the way": 0}}, "top": {"r²SCAN+rVV10": {"a_b_c_A": [5.36, 5.159, 5.069], "angles_deg": [89.4, 92.1, 90.0], "volume_per_cation_site_A3": 35.02, "by_element": {"La": {"coordination": 6.9, "bond_A": 2.389, "bader_charge_e": 2.16}, "Hf": {"coordination": 6.3, "bond_A": 2.124, "bader_charge_e": 2.73}, "Ta": {"coordination": 5.6, "bond_A": 1.999, "bader_charge_e": 3.02}, "O": {"coordination": 3.1, "bond_A": 2.122, "bader_charge_e": -1.36}}, "mean_anion_shifts_from_fluorite_A": {"tetragonal_along_a": 0.402, "polar_along_c": 0.195, "antipolar_along_c": 0.267}, "mean_stress_in_the_plane_GPa": 4.6}, "gap_eV": {"r²SCAN+rVV10": 4.27, "HSE06": 5.43}}}, "changes": {"from": "HfO2 with La on 6.25% of the cation sites and Ta on 6.25% of the cation sites, as a (001) film at 0% biaxial strain", "the barrier to uniform reversal by the tetragonal structure, in meV per formula unit": {"r²SCAN+rVV10": -18.1, "HSE06": -20.9, "methods_agree_on_the_sign": "yes among these, but there is no value in r²SCAN, PBEsol and LDA"}, "the barrier to uniform reversal with the layers changing roles, in meV per formula unit": "Not compared, as the two cases' bands pass by different structures halfway.", "the barrier to uniform reversal across the cation planes, in meV per formula unit": {"r²SCAN+rVV10": 10.6, "r²SCAN": 18.5, "PBEsol": 9.7, "LDA": 0.9, "HSE06": 18.5, "methods_agree_on_the_sign": "too close to tell"}, "the barrier on the lowest free path found, in meV per formula unit": {"r²SCAN+rVV10": -30.1, "r²SCAN": -39.9, "PBEsol": -29.8, "LDA": -19.1, "HSE06": -43.3, "methods_agree_on_the_sign": "yes", "note": "The two paths lead to different reversed states, by different routes, which the methods can rank differently."}, "the polarisation that reverses by the tetragonal structure, in μC/cm²": {"r²SCAN+rVV10": -8.1, "r²SCAN": -10.4, "PBEsol": -7.8, "LDA": -6.1, "methods_agree_on_the_sign": "yes"}, "the polarisation that reverses across the cation planes, in μC/cm²": {"r²SCAN+rVV10": 3.4, "r²SCAN": 5.4, "PBEsol": 3.2, "LDA": 1.4, "methods_agree_on_the_sign": "yes"}}, "r²SCAN+rVV10_structure_at_the_top_with_the_layers_changing_roles": {"cell_A": [[10.72, 0.0, 0.0], [0.0, 10.319, 0.0], [-0.604, 0.095, 10.16]], "fractional_positions": {"La": "0.0049 0.0064 0.0005; 0.5068 0.4999 0.4999", "Hf": "0.0244 0.0122 0.5078; 0.9808 0.2479 0.2569; 0.9875 0.2642 0.7681; 0.0177 0.5161 0.0033; 0.0135 0.5103 0.4985; 0.9810 0.7600 0.2718; 0.9772 0.7446 0.7493; 0.2325 0.0071 0.2534; 0.2360 0.9883 0.7669; 0.2603 0.2410 0.9955; 0.2749 0.2286 0.5018; 0.2307 0.5070 0.7553; 0.2761 0.7377 0.0120; 0.2622 0.7422 0.4964; 0.5137 0.0172 0.9976; 0.5236 0.0089 0.5026; 0.4877 0.2418 0.2495; 0.4780 0.2578 0.7681; 0.5207 0.5157 0.0067; 0.4933 0.7675 0.2668; 0.7323 0.0134 0.2509; 0.7385 0.9840 0.7713; 0.7610 0.2472 0.9983; 0.7781 0.2312 0.5106; 0.7341 0.4903 0.2660; 0.7360 0.5012 0.7540; 0.7705 0.7384 0.0071; 0.7626 0.7371 0.4964", "Ta": "0.2272 0.4877 0.2642; 0.4762 0.7510 0.7589", "O": "0.1455 0.1512 0.1314; 0.1136 0.1426 0.3764; 0.1785 0.1060 0.6149; 0.1227 0.1484 0.8632; 0.0639 0.4105 0.1828; 0.1756 0.4003 0.4232; 0.0716 0.4047 0.6674; 0.1658 0.4007 0.9157; 0.1779 0.6087 0.1199; 0.1062 0.6343 0.3694; 0.1464 0.6350 0.6189; 0.1049 0.6393 0.8726; 0.0794 0.8947 0.1866; 0.1731 0.8987 0.4218; 0.0656 0.9007 0.6787; 0.1781 0.8860 0.9223; 0.3891 0.1215 0.1206; 0.3651 0.0893 0.3786; 0.4273 0.1360 0.6164; 0.3606 0.1114 0.8723; 0.3101 0.3625 0.1682; 0.4094 0.3269 0.4019; 0.3204 0.3564 0.6677; 0.4182 0.3524 0.9326; 0.4326 0.6476 0.1183; 0.3414 0.6127 0.3584; 0.3905 0.6289 0.6412; 0.3586 0.6107 0.8816; 0.3238 0.8575 0.1714; 0.4265 0.8393 0.4345; 0.3194 0.8501 0.6666; 0.4204 0.8547 0.9061; 0.6353 0.1460 0.1198; 0.6105 0.1337 0.3704; 0.6781 0.0991 0.6138; 0.6065 0.1397 0.8701; 0.5613 0.4051 0.1769; 0.6795 0.3793 0.4173; 0.5816 0.3891 0.6874; 0.6708 0.4079 0.9252; 0.6751 0.6112 0.1138; 0.6201 0.6434 0.3631; 0.6545 0.6362 0.6291; 0.6007 0.6543 0.8733; 0.5681 0.9138 0.1688; 0.6667 0.8941 0.4106; 0.5635 0.8898 0.6820; 0.6682 0.9056 0.9379; 0.8747 0.1237 0.1367; 0.8640 0.1044 0.3823; 0.9324 0.1389 0.6220; 0.8474 0.1273 0.8626; 0.8203 0.3553 0.1666; 0.9266 0.3494 0.4179; 0.8231 0.3522 0.6720; 0.9230 0.3518 0.9328; 0.9270 0.6463 0.1149; 0.8614 0.6084 0.3720; 0.8971 0.6116 0.6217; 0.8577 0.6037 0.8791; 0.8188 0.8548 0.1763; 0.9245 0.8468 0.4381; 0.8124 0.8461 0.6625; 0.8940 0.8466 0.8941"}}, "notes_on_the_results": {"doubts": ["In r²SCAN+rVV10 the band by the tetragonal structure passes through a structure 40 meV per formula unit below both polar states. The barrier that is given counts from the start, and the climb out of that structure is larger.", "In r²SCAN the band by the tetragonal structure doubles back, so its top (27.6 meV per formula unit) isn't counted as this route's barrier.", "In PBEsol the band by the tetragonal structure falls into another phase, and has its top between two forms of that, so its top (36.3 meV per formula unit) isn't counted as this route's barrier.", "In LDA the band by the tetragonal structure falls into another phase, and has its top between two forms of that, so its top (47.6 meV per formula unit) isn't counted as this route's barrier.", "In r²SCAN+rVV10 the band with the layers changing roles passes through a structure 44 meV per formula unit below both polar states. The barrier that is given counts from the start, and the climb out of that structure is larger.", "In r²SCAN+rVV10 the band with the layers changing roles turns sharply at its highest image, which thus wasn't climbing when the band ended. So that barrier is only that image's height, and may be no saddle's.", "In PET-MAD the free path passes through a structure 65 meV per formula unit below both polar states. The barrier that is given counts from the start, and the climb out of that structure is larger.", "On the free path HSE06 has only a point at the r²SCAN+rVV10 top, and is much lower there. Its own top may lie elsewhere on that path and be higher."]}, "run_times": ["tighter r²SCAN+rVV10 relaxations of the phases in our DFT code, 5 runs (96 atoms): 70 to 128 s each on 8 vCPUs (AMD EPYC 9755, Intel Xeon).", "one route's r²SCAN+rVV10 relaxations and elastic bands in our DFT code, with starts and steps from PET-MAD, 3 runs (96 atoms): 1,001 to 3,285 s each on 8 vCPUs (AMD EPYC 9755).", "a search for paths with PET-MAD, and its r²SCAN+rVV10 saddles in our DFT code, 2 runs (96 atoms): 1,144 to 1,509 s each on 16 vCPUs (Intel Xeon 6975P-C).", "r²SCAN+rVV10 single points in our DFT code, with a search for lower electronic states and Bader charges (96 atoms): 2,303 s on 8 vCPUs (AMD EPYC 9755).", "the phases, bands and saddle relaxed again in r²SCAN, in our DFT code, with steps from PET-MAD (96 atoms): 7,716 s on 8 vCPUs (AMD EPYC 9755).", "tighter r²SCAN relaxations of the phases in our DFT code (96 atoms): 314 s on 8 vCPUs (AMD EPYC 9755).", "r²SCAN single points in our DFT code, with a search for lower electronic states (96 atoms): 1,147 s on 8 vCPUs (AMD EPYC 9755).", "the phases, bands and saddle relaxed again in PBEsol, in our DFT code, with steps from PET-MAD (96 atoms): 4,418 s on 8 vCPUs (AMD EPYC 9755).", "tighter PBEsol relaxations of the phases in our DFT code (96 atoms): 228 s on 8 vCPUs (AMD EPYC 9755).", "PBEsol single points in our DFT code, with a search for lower electronic states (96 atoms): 212 s on 8 vCPUs (AMD EPYC 9755).", "the phases, bands and saddle relaxed again in LDA, in our DFT code, with steps from PET-MAD (96 atoms): 7,670 s on 8 vCPUs (AMD EPYC 9755).", "tighter LDA relaxations of the phases in our DFT code (96 atoms): 198 s on 8 vCPUs (AMD EPYC 9755).", "LDA single points in our DFT code, with a search for lower electronic states (96 atoms): 208 s on 8 vCPUs (AMD EPYC 9755).", "HSE06 single points in our DFT code, with a search for lower electronic states, 2 runs (96 atoms): 79 to 100 s each on one H100.", "r²SCAN+rVV10 single points in our DFT code, with a search for lower electronic states and Berry phases (96 atoms): 4,714 s on 8 vCPUs (AMD EPYC 9755).", "r²SCAN single points in our DFT code, with a search for lower electronic states and Berry phases (96 atoms): 4,961 s on 8 vCPUs (AMD EPYC 9755).", "PBEsol single points in our DFT code, with a search for lower electronic states and Berry phases (96 atoms): 1,449 s on 8 vCPUs (AMD EPYC 9755).", "LDA single points in our DFT code, with a search for lower electronic states and Berry phases (96 atoms): 1,185 s on 8 vCPUs (AMD EPYC 9755)."]}